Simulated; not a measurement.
{"formula": "Fe3Pd12Ag", "space_group": "P4/mmm", "property": "electric field gradients and quadrupole couplings", "method": {"name": "r²SCAN", "program": "our DFT code", "known_error": "In our tests on 74 crystals, none a known magnet or with a U, 83 quadrupole couplings lay typically 10% from the measured ones, but small ones can be far off, and in four salts with nearly degenerate d orbitals Fe's Mössbauer splittings were mostly 1.6 to 3 times too large."}, "notes": ["The gradients are for atoms at rest. Vzz is the tensor's principal value of largest size. A coupling is the size of eQVzz/h, for the isotope's tabulated quadrupole moment Q (Stone, IAEA, INDC(NDS)-0833, 2021). A site's number counts its element's sites in the structure's order.", "The gradients are those of the magnetic state, whose order, uneven filling of the orbitals or slight distortion can give a site a gradient or an asymmetry that the structure's symmetry forbids. Where it makes a site's atoms differ, the largest is given. An NQR line leaves out the hyperfine field of that order, which would split it.", "The remaining notes are on the crystal's structure and ground state.", "r²SCAN puts the magnetic metals Cr, Fe and Co too low in energy beside many of their compounds, so one that has been made can seem unstable, most of all where that element is among its competing phases.", "r²SCAN can give a metal moments that are too large, or that the real one lacks, and can choose the wrong order."], "caution": "Some of these results are doubtful; see the notes after them.", "values": {"sites": {"Fe1": {"Vzz_1e21_V_per_m2": 0.02}, "Fe2": {"Vzz_1e21_V_per_m2": -0.55, "asymmetry": 0.0}, "Pd1": {"Vzz_1e21_V_per_m2": -2.57, "asymmetry": 0.0, "Vzz_axis": "along c", "isotope": "105Pd", "quadrupole_coupling_size_MHz": 41.1, "highest_NQR_line_MHz": 12.3}, "Pd2": {"Vzz_1e21_V_per_m2": 1.39, "asymmetry": 0.0, "Vzz_axis": "along c", "isotope": "105Pd", "quadrupole_coupling_size_MHz": 22.2, "highest_NQR_line_MHz": 6.66}, "Pd3": {"Vzz_1e21_V_per_m2": -2.74, "asymmetry": 0.0, "Vzz_axis": "along c", "isotope": "105Pd", "quadrupole_coupling_size_MHz": 43.7, "highest_NQR_line_MHz": 13.1}, "Pd4": {"Vzz_1e21_V_per_m2": -2.66, "asymmetry": 0.11, "Vzz_axis": "at right angles to c", "isotope": "105Pd", "quadrupole_coupling_size_MHz": 42.5, "highest_NQR_line_MHz": 12.7}, "Pd5": {"Vzz_1e21_V_per_m2": -1.68, "asymmetry": 0.78, "Vzz_axis": "at right angles to c", "isotope": "105Pd", "quadrupole_coupling_size_MHz": 26.9, "highest_NQR_line_MHz": 7.36}, "Ag": {"Vzz_1e21_V_per_m2": 1.43, "asymmetry": 0.0}}}, "structure": {"cell": {"a": 3.885, "c": 15.534}, "sites": [["Fe", "1a", 0, 0, 0], ["Fe", "2g", 0, 0, 0.2494], ["Pd", "1c", 0.5, 0.5, 0], ["Pd", "1d", 0.5, 0.5, 0.5], ["Pd", "2h", 0.5, 0.5, 0.2453], ["Pd", "4i", 0, 0.5, 0.1228], ["Pd", "4i", 0, 0.5, 0.3671], ["Ag", "1b", 0, 0, 0.5]], "relaxed_in": "r²SCAN", "starting_structure": "a calculated one from the Alexandria database"}, "ground_state": {"method": "r²SCAN", "program": "our DFT code", "energy_above_hull_meV_per_atom": 16, "magnetic_order": "ferromagnetic"}, "notes_on_the_results": {"notes": ["At Pd2, a coarser mesh of k-points changes the gradient by 10%.", "At Pd3, a coarser mesh of k-points changes the gradient by 6%.", "By Löwdin's projections, Pd1's d orbitals hold 9.34 electrons, and dxy + dx²−y² − (dxz + dyz)/2 − dz² is 0.00, with z along the axis of Vzz; Pd3's d orbitals hold 9.34 electrons, and dxy + dx²−y² − (dxz + dyz)/2 − dz² is +0.01, with z along the axis of Vzz; Pd4's d orbitals hold 9.35 electrons, and dxy + dx²−y² − (dxz + dyz)/2 − dz² is +0.02, with z along the axis of Vzz. These counts move charge from anions to cations, so they compare only between sites with like neighbours, and to about 0.03 electron. A positive imbalance makes Vzz more positive, but uneven p orbitals, which aren't counted, often outweigh it.", "The gradient at Pd1, Pd2, Pd3, Pd4 and Pd5 is what is left of large parts that cancel. In our repeats of gradients over 0.3 × 10²¹ V/m² that passed our other checks, our DFT code's and VASP's sizes differed by over a quarter at 3 of 36 sites of Pd and 12 of 55 of Pt.", "At Fe1, Fe2 and Ag, a coarser mesh of k-points may change the gradient by up to a quarter, or by 0.04 × 10²¹ V/m² where it is small.", "At Fe1 the asymmetry comes out as 0.00. Only Vzz is given as a value, and it shows only that the gradient is near zero, since in a metal so small a one may be mostly the k-mesh's noise."]}, "run_times": {"this_property": ["Our DFT code, r²SCAN single point with electric field gradients, 2 runs (16 atoms, spin-polarised): 87 s (392 k-points) and 3.0 min (768 k-points) on 16 vCPUs (Intel Xeon).", "Our DFT code, r²SCAN single point (16 atoms, 1,152 k-points, spin-polarised): 4.4 min on 16 vCPUs (Intel Xeon).", "Together these used 2.4 vCPU-hours."]}}